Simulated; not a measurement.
{"formula": "Yb2CdS4", "space_group": "Fd-3m", "property": "relaxed structure and ground state", "method": {"name": "BLYP", "program": "dft", "in_general": "The crystal is relaxed with density functional theory in a plane-wave PAW code, using BLYP, a GGA functional, with spin. DFT starts from a learned potential's guess (PET-MAD or PET-OMat) where that lies near the starting structure, and from the starting structure too where the guess goes far. A few collinear magnetic orders are tried wherever a moment survives, and the relaxation keeps the starting symmetry unless such an order lowers it. All this is at 0 K, for perfectly ordered crystals, without zero-point energy, spin–orbit coupling, a Hubbard U or long-range dispersion forces.", "caveats": ["The ground state's runs didn't search the filling of the open d or f shell, so a state of lower energy, perhaps with a gap, may have been missed."]}, "notes": ["Yb's 4f electrons are in the valence. Functionals often place such levels poorly, and we haven't tested BLYP on them."], "values": {"volume_Å3_per_atom": 26.48, "density_g_per_cm3": 5.26, "formation_energy_eV_per_atom": -1.432, "band_gap_eV": 0.0, "magnetic_order": "antiferromagnetic", "net_spin_moment_μB_per_formula_unit": 0.0, "largest_atomic_spin_moment_μB": 0.47}, "structure": {"origin_choice": 2, "cell": {"a": 11.403}, "sites": [["Yb", "16c", 0, 0, 0], ["Cd", "8b", 0.375, 0.375, 0.375], ["S", "32e", 0.2421, 0.2421, 0.2421]], "relaxed_in": "BLYP", "starting_structure": "a calculated one from the Materials Project", "before_relaxation": {"space_group": "Fd-3m", "origin_choice": 2, "cell": {"a": 11.348}, "sites": [["Yb", "16c", 0, 0, 0], ["Cd", "8b", 0.375, 0.375, 0.375], ["S", "32e", 0.2451, 0.2451, 0.2451]]}}, "notes_on_the_results": {"notes": ["Relaxed Yb₂CdS₄: space group Fd-3m, 14 atoms in the primitive cell, 26.48 Å³ per atom, 5.26 g/cm³", "Neighbours: Yb has 6 S at 2.76 Å [YbS₆ octahedron, angles 86 to 94°]. Cd has 4 S at 2.63 Å [CdS₄ tetrahedron]. S has 1 Cd at 2.63 Å and 3 Yb at 2.76 Å.", "Formation energy: −1.432 eV per atom, from fcc Yb (space group Fm-3m), hcp Cd (space group P6_3/mmc) and orthorhombic S₈ (space group Fddd).", "Magnetism: antiferromagnetic, with no net moment. Spins are opposed in 1/3 of the Yb–Yb pairs at 4.03 Å. The spins form (100) layers 2.9 Å apart, two up and two down. The moments within atomic spheres, whose radii are about 0.4 of each atom's shortest bond and so grow with it, are Yb ±0.47; S ±0.07 and ±0.03 μB. DFT often gives a metal weak moments that the real one lacks, so these may not be real.", "This is the lowest state found from 14 collinear starts. On the structure relaxed from parallel spins, rougher runs with fewer k-points give the states these energies in meV per Yb, by the share of Yb–Yb pairs that are opposed: this order (1/3 at 4.03 Å and 2/3 at 6.98 Å), −3.7; 2/3 at 4.03 Å and 1/3 at 6.98 Å, −0.4; parallel, 0; half at 4.03 Å and half at 6.98 Å, +0.9. With the full k-points, and relaxed only where that promised a gain, this state lies 4.4 meV per Yb below parallel spins. Relaxing this order promised next to no gain, so its structure is the one to which the parallel start relaxed. The list leaves out further states, from +1.5 up.", "Band gap (BLYP): none, so it is a metal. The density of states at the Fermi level, averaged over about 0.1 eV, is 1.42 per eV per atom."]}, "run_times": {"this_calculation": ["BLYP single point, 16 runs (14 atoms): from 6 s (5×5×5 k-mesh, light settings) to 77 s (5×5×5 k-mesh, spin-polarised, light settings) on 4 vCPUs, summing to 9.0 min.", "BLYP single point, 3 runs (28 atoms, spin-polarised): from 48 s (54 k-points, light settings) to 2.1 min (108 k-points) on 16 vCPUs (Intel Xeon), summing to 4.0 min.", "BLYP relaxation (14 atoms, 5×5×5 k-mesh, spin-polarised, 6 steps): 25 s on 16 vCPUs (AMD EPYC).", "BLYP single point with band energies (28 atoms, 108 k-points, bands at 39 k-points, spin-polarised): 5.1 min on 16 vCPUs (Intel Xeon).", "Together these used 3.1 vCPU-hours."]}}